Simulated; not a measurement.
{"series": "Defects on In's site in In2O3, at a charge of −1, as scatterers of heat", "what_changes": "the guest", "about": "These values are gathered from the members' own records, and the series may have further members that aren't given here. A pair of members is compared in the methods that have both. The methods disagree on it if two put it in opposite orders, each by more than any stated margin, and it's otherwise too close to tell if one is within that margin. Signs are counted likewise. A percentage is null where the mean size is within the margin. Agreement between methods doesn't show that they're right.", "quantities": [{"quantity": "the thermal resistivity that 1e20 defects per cm³ add at 300 K, in m K/kW", "methods_and_checks": ["Each value is from VASP's force constants in that method, our T-matrix for one defect, and phono3py's Boltzmann equation, with our own sum over the three lowest branches. HSE06 and PBEsol take part of their force constants from r²SCAN, so the three aren't independent. Scattering by free carriers is left out, and for dopants that give them the measured added resistivity is typically four times r²SCAN's. For other impurities r²SCAN's is typically off by a factor of 1.6, either way. Both missed our pass mark of 1.5. Defects nearly always lower the conductivity, so the tally of signs says little here."], "members": [{"member": "Be", "note": "It's at 24d (0.2838, 0, 0.25). In r²SCAN the guest has moved 0.8 Å off the site of the In that it replaces, so it isn't a plain substitution.", "r²SCAN": 14.6, "HSE06": 14.1, "PBEsol": 16.4}, {"member": "Mg", "note": "It's at 24d (0.2838, 0, 0.25).", "r²SCAN": 4.3, "HSE06": 3.98, "PBEsol": 4.39}, {"member": "Ca", "note": "It's at 24d (0.2838, 0, 0.25).", "r²SCAN": 3.51, "HSE06": 3.25, "PBEsol": 3.67}, {"member": "Ni", "note": "It's at 8a (0, 0, 0).", "r²SCAN": 3.17, "HSE06": 2.77, "PBEsol": 3.58}, {"member": "Zn", "note": "It's at 24d (0.2838, 0, 0.25).", "r²SCAN": 3.64, "HSE06": 3.22, "PBEsol": 3.33}, {"member": "Sr", "note": "It's at 8a (0, 0, 0).", "r²SCAN": 8.91, "HSE06": 7.38, "PBEsol": 8.79}, {"member": "Cd", "note": "It's at 24d (0.2838, 0, 0.25).", "r²SCAN": 3.06, "HSE06": 2.92, "PBEsol": 3.24}, {"member": "Ba", "note": "It's rough in HSE06 and PBEsol, for a reason that its own record gives. It's at 8a (0, 0, 0).", "r²SCAN": 25.7, "HSE06": 21.4, "PBEsol": 26.7}], "agreement": {"all methods": {"on_each_member's_sign": {"agree": 8, "disagree": 0}, "on_each_pair's_order": {"agree": 25, "disagree": 3}}, "HSE06 against r²SCAN": {"on_each_member's_sign": {"agree": 8, "disagree": 0}, "on_each_pair's_order": {"agree": 26, "disagree": 2}, "mean_difference": -0.984, "mean_absolute_difference_as_percent_of_the_mean_size": 11.8, "mean_absolute_difference_in_changes_between_members_as_percent_of_their_mean_size": 15.5}, "PBEsol against r²SCAN": {"on_each_member's_sign": {"agree": 8, "disagree": 0}, "on_each_pair's_order": {"agree": 26, "disagree": 2}, "mean_difference": 0.401, "mean_absolute_difference_as_percent_of_the_mean_size": 6.1, "mean_absolute_difference_in_changes_between_members_as_percent_of_their_mean_size": 9.2}}}, {"quantity": "the fall in the conductivity, as a mean over directions, at 300 K with 1e20 defects per cm³, in per cent", "methods_and_checks": ["Each value is from VASP's force constants in that method, our T-matrix for one defect, and phono3py's Boltzmann equation, with our own sum over the three lowest branches. HSE06 and PBEsol take part of their force constants from r²SCAN, so the three aren't independent. Scattering by free carriers is left out, and for dopants that give them the measured added resistivity is typically four times r²SCAN's. For other impurities r²SCAN's is typically off by a factor of 1.6, either way. Both missed our pass mark of 1.5. Defects nearly always lower the conductivity, so the tally of signs says little here."], "members": [{"member": "Be", "note": "It's at 24d (0.2838, 0, 0.25). In r²SCAN the guest has moved 0.8 Å off the site of the In that it replaces, so it isn't a plain substitution.", "r²SCAN": 15.8, "HSE06": 14.8, "PBEsol": 16.7}, {"member": "Mg", "note": "It's at 24d (0.2838, 0, 0.25).", "r²SCAN": 5.3, "HSE06": 4.7, "PBEsol": 5.1}, {"member": "Ca", "note": "It's at 24d (0.2838, 0, 0.25).", "r²SCAN": 4.3, "HSE06": 3.8, "PBEsol": 4.3}, {"member": "Ni", "note": "It's at 8a (0, 0, 0).", "r²SCAN": 3.9, "HSE06": 3.3, "PBEsol": 4.2}, {"member": "Zn", "note": "It's at 24d (0.2838, 0, 0.25).", "r²SCAN": 4.5, "HSE06": 3.8, "PBEsol": 3.9}, {"member": "Sr", "note": "It's at 8a (0, 0, 0).", "r²SCAN": 10.3, "HSE06": 8.3, "PBEsol": 9.7}, {"member": "Cd", "note": "It's at 24d (0.2838, 0, 0.25).", "r²SCAN": 3.8, "HSE06": 3.5, "PBEsol": 3.8}, {"member": "Ba", "note": "It's rough in HSE06 and PBEsol, for a reason that its own record gives. It's at 8a (0, 0, 0).", "r²SCAN": 24.9, "HSE06": 20.8, "PBEsol": 24.6}], "agreement": {"margin": 1.0, "all methods": {"on_each_member's_sign": {"agree": 8, "disagree": 0}, "on_each_pair's_order": {"agree": 19, "disagree": 0, "too_close_to_tell": 9}}, "HSE06 against r²SCAN": {"on_each_member's_sign": {"agree": 8, "disagree": 0}, "on_each_pair's_order": {"agree": 20, "disagree": 0, "too_close_to_tell": 8}, "mean_difference": -1.22, "mean_absolute_difference_as_percent_of_the_mean_size": 13.5, "mean_absolute_difference_in_changes_between_members_as_percent_of_their_mean_size": 15.7}, "PBEsol against r²SCAN": {"on_each_member's_sign": {"agree": 8, "disagree": 0}, "on_each_pair's_order": {"agree": 19, "disagree": 0, "too_close_to_tell": 9}, "mean_difference": -0.0625, "mean_absolute_difference_as_percent_of_the_mean_size": 4.0, "mean_absolute_difference_in_changes_between_members_as_percent_of_their_mean_size": 7.1}}}, {"quantity": "the guest's mean stiffness against being moved alone, as a change in per cent from that of the atom that it replaces", "methods_and_checks": ["Each value is from VASP's force constants in that method, our T-matrix for one defect, and phono3py's Boltzmann equation, with our own sum over the three lowest branches. HSE06 and PBEsol take part of their force constants from r²SCAN, so the three aren't independent. Scattering by free carriers is left out, and for dopants that give them the measured added resistivity is typically four times r²SCAN's. For other impurities r²SCAN's is typically off by a factor of 1.6, either way. Both missed our pass mark of 1.5."], "members": [{"member": "Be", "note": "It's at 24d (0.2838, 0, 0.25). In r²SCAN the guest has moved 0.8 Å off the site of the In that it replaces, so it isn't a plain substitution.", "r²SCAN": -26.0, "HSE06": -23.0, "PBEsol": -26.0}, {"member": "Mg", "note": "It's at 24d (0.2838, 0, 0.25).", "r²SCAN": -52.0, "HSE06": -54.0, "PBEsol": -52.0}, {"member": "Ca", "note": "It's at 24d (0.2838, 0, 0.25).", "r²SCAN": -28.0, "HSE06": -30.0, "PBEsol": -30.0}, {"member": "Ni", "note": "It's at 8a (0, 0, 0).", "r²SCAN": -42.0, "HSE06": -44.0, "PBEsol": -40.0}, {"member": "Zn", "note": "It's at 24d (0.2838, 0, 0.25).", "r²SCAN": -59.0, "HSE06": -59.0, "PBEsol": -58.0}, {"member": "Sr", "note": "It's at 8a (0, 0, 0).", "r²SCAN": -30.0, "HSE06": -30.0, "PBEsol": -30.0}, {"member": "Cd", "note": "It's at 24d (0.2838, 0, 0.25).", "r²SCAN": -34.0, "HSE06": -36.0, "PBEsol": -35.0}, {"member": "Ba", "note": "It's rough in HSE06 and PBEsol, for a reason that its own record gives. It's at 8a (0, 0, 0).", "r²SCAN": -32.0, "HSE06": -33.0, "PBEsol": -32.0}], "agreement": {"margin": 2.0, "all methods": {"on_each_member's_sign": {"agree": 8, "disagree": 0}, "on_each_pair's_order": {"agree": 23, "disagree": 0, "too_close_to_tell": 5}}, "HSE06 against r²SCAN": {"on_each_member's_sign": {"agree": 8, "disagree": 0}, "on_each_pair's_order": {"agree": 24, "disagree": 0, "too_close_to_tell": 4}, "mean_difference": -0.75, "mean_absolute_difference_as_percent_of_the_mean_size": 4.0, "mean_absolute_difference_in_changes_between_members_as_percent_of_their_mean_size": 13.4}, "PBEsol against r²SCAN": {"on_each_member's_sign": {"agree": 8, "disagree": 0}, "on_each_pair's_order": {"agree": 23, "disagree": 0, "too_close_to_tell": 5}, "mean_difference": 0.0, "mean_absolute_difference_as_percent_of_the_mean_size": 2.0, "mean_absolute_difference_in_changes_between_members_as_percent_of_their_mean_size": 9.8}}}]}